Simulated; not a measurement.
{"formula": "Co2Ni4Zn", "space_group": "C2/m", "property": "magnetocrystalline anisotropy and orbital moments", "method": {"name": "r²SCAN with spin–orbit coupling, in the projected form, by second variation, summed by tetrahedra, without the spins' canting", "program": "dft", "known_error": "On 20 ferromagnetic metals in our tests, given their measured structures and orders, it had the measured easy direction for 16 and the anisotropy constant within a factor of two for 10, but another order can reverse its sign. r²SCAN has no unique form for spins that can tilt. On 60 random magnets with small cells, in the DFT code but with smearing, older PAW data and coarser k-meshes, the spin–orbit part in its multicollinear form, which we trust less, differed from the projected form's by a median of 21%, and had the other sign for 6."}, "notes": ["The anisotropy field is 2K/M, the magnetic hardness is √(K/μ₀M²), and the bound on the energy product is for a coercivity as large as that field.", "The anisotropy is for 0 K, and includes the dipolar energy. We haven't tested the orbital moments against measurements.", "An element's sites are numbered as they come in the structure.", "The remaining notes are on the crystal's structure and ground state.", "r²SCAN puts the magnetic metals Cr, Fe and Co too low in energy beside many of their compounds, so one that has been made can seem unstable, most of all where that element is among its competing phases.", "r²SCAN can give a metal moments that are too large, or that the real one lacks, and can choose the wrong order."], "values": {"anisotropy_constant_MJ_per_m3": 0.76, "anisotropy_energy_meV_per_magnetic_atom": 0.06, "easy_axis": "[1 0 −0.47]", "hard_axis": "b", "direction_is_clear_of_the_k_point_error": true, "anisotropy_field_T": 2.1, "magnetic_hardness_parameter": 1.09, "bound_on_the_energy_product_kJ_per_m3": 160, "spin_magnetisation_T": 0.9, "orbital_moments_μB": {"spins along [1 0 −0.47]": {"Co": 0.082, "Ni1": 0.041, "Ni2": 0.043}, "spins along [0.34 0 1]": {"Co": 0.071, "Ni1": 0.033, "Ni2": 0.049}}}, "structure": {"cell": {"a": 7.769, "b": 3.526, "c": 5.633, "beta": 99.34}, "sites": [["Co", "4i", 0.1478, 0, 0.4379], ["Ni", "4i", 0.2864, 0, 0.8532], ["Ni", "4i", 0.427, 0, 0.2905], ["Zn", "2a", 0, 0, 0]], "relaxed_in": "r²SCAN", "starting_structure": "a calculated one from the Alexandria database"}, "ground_state": {"method": "r²SCAN", "program": "dft", "energy_above_hull_meV_per_atom": 55, "magnetic_order": "ferromagnetic"}, "notes_on_the_results": {"notes": ["Spin–orbit coupling is added to the collinear state by second variation. In r²SCAN the spin moments within atomic spheres are Co 1.96, Ni1 0.57, Ni2 0.68, Zn −0.04 μB. The magnetic atoms are taken to be those of Co, Ni1 and Ni2.", "The easiest direction is [1 0 −0.47]. Spins along [0.34 0 1] cost 0.060 meV per magnetic atom more, and along b, the hardest, 0.078. The barrier between the first two is K = 0.76 MJ/m³, to within about 0.11 from the k-points and how they are summed.", "In meV per magnetic atom, the energy along [0.34 0 1] less that along [1 0 −0.47] is made of +0.0348 from spin–orbit coupling in second variation with smearing, +0.0176 from removing the smearing and +0.0079 from the dipolar fields between the atoms (without a sample's shape). Half the change in each element's spin–orbit energy is Co +0.0502, Ni −0.0134, Zn −0.0019. That splits what two elements cause together equally between them, and would add up to the first part if second order were exact. The shares leave out what removing the smearing adds, so they are at best a rough guide to which element causes the anisotropy.", "Orbital moments are means over a site's atoms, projected on orthogonalised (Löwdin) atomic orbitals, in second variation, and positive where parallel to the atom's spin.", "The dipolar part is summed over the spin density of the run without spin–orbit coupling. It leaves out each atom's field on itself, taking an atom to be all the points that lie nearest to it.", "In its projected form, r²SCAN sees the spin density only along the direction that is being tested, so a tilt of the spins away from that direction has no exchange field. Symmetry lets the spins cant when they lie along some of these directions. The projected form leaves out the energy of that canting, which can exceed the whole anisotropy, and reverse its sign.", "The finest k-mesh has 15,552 points. The directions' energies are summed on it by tetrahedra, which have no smearing but converge more slowly with the k-mesh. The density, the spin and orbital moments and the elements' shares have a Gaussian smearing of 0.1 eV. The PAW data and the cutoff, of 561 eV, are the defaults of the DFT code."]}, "run_times": {"this_property": ["r²SCAN single point (7 atoms, 576 k-points, spin-polarised): 23 s on 8 vCPUs (Intel Xeon).", "NumPy and SciPy, dipolar sum over the spin density: 3 s on 8 vCPUs (Intel Xeon).", "r²SCAN single point with force-theorem magnetic anisotropy, continued from the converged state, 2 runs (7 atoms, 576 k-points, spin-polarised): 3.8 min (4,608-point k-mesh for the non-self-consistent bands) and 11 min (15,552-point k-mesh for the non-self-consistent bands) on 8 vCPUs (Intel Xeon).", "Together these used 2.0 vCPU-hours."]}}